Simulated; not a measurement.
{"formula": "C6H2N2S2", "space_group": "P-1", "property": "effective masses", "method": {"name": "r²SCAN+rVV10 without spin–orbit coupling or phonons, as the bare bands' conductivity masses, averaged over each edge's carriers at 300 K", "program": "The DFT code and BoltzTraP2 26.3.1"}, "notes": ["A carrier's mass is the harmonic mean over directions.", "The distance to the next band is the least at one k-point, among the states within 0.1 eV of the edge.", "Coordinates of k are in the reciprocal axes of the conventional cell.", "The remaining notes are on the crystal's structure and ground state.", "In a crystal of molecules, the gap in r²SCAN+rVV10 was typically 35 to 45% narrower than by G₀W₀ in our tests."], "structure": {"cell": {"a": 5.559, "b": 8.027, "c": 8.646, "alpha": 109.85, "beta": 104.28, "gamma": 107.03}, "sites": [["C", "2i", -0.0036, -0.0039, 0.2516], ["C", "2i", 0.0441, 0.2619, 0.1686], ["C", "2i", 0.1593, 0.1722, 0.2608], ["C", "2i", 0.1816, 0.3115, 0.7082], ["C", "2i", 0.4033, 0.3065, 0.8085], ["C", "2i", 0.441, 0.2622, 0.3621], ["H", "2i", 0.1761, 0.4211, 0.663], ["H", "2i", 0.3877, 0.5893, 0.1406], ["N", "2i", 0.0549, 0.6697, 0.9129], ["N", "2i", 0.3267, 0.6664, 0.5525], ["S", "2i", 0.1277, 0.8748, 0.3535], ["S", "2i", 0.3503, 0.114, 0.8625]], "relaxed_in": "r²SCAN+rVV10", "starting_structure": "a measured one from the Crystallography Open Database"}, "values": {"electron_mass_mₑ": 3.4, "electron_masses_by_direction_mₑ": {"at 17° from [10−1]": 2.4, "at 6° from [1−11]": 3.2, "at 13° from [111]": 6.5}, "electron_density_of_states_mass_mₑ": 4.6, "effective_density_of_conduction_states_at_300_K_per_cm3": 2.5e+20, "conduction_bottom_at": "near k = (−0.54, 0.43, 0.44)", "distance_to_the_next_conduction_band_eV": 0.3, "hole_mass_mₑ": 3.5, "hole_masses_by_direction_mₑ": {"at 9° from [1−11]": 1.7, "at 17° from [111]": 4.2, "at 16° from [10−1]": 19}, "hole_density_of_states_mass_mₑ": 4.4, "effective_density_of_valence_states_at_300_K_per_cm3": 2.3e+20, "valence_top_at": "zone-boundary point k = (0.5, −0.5, 0)", "distance_to_the_next_valence_band_eV": 0.13}, "ground_state": {"method": "r²SCAN+rVV10", "program": "dft", "energy_above_hull_meV_per_atom": 402, "magnetic_order": "none"}, "notes_on_the_results": {"notes": ["The remaining notes are on the crystal's structure and ground state.", "Its volume ends 6% smaller than in the measured structure from which it began. The calculation leaves out thermal and zero-point expansion."], "on_the_method": {"known_error": "We have no test on crystals of molecules or on bands as narrow as its electrons' and holes', whose masses depend strongly on the functional, and whose real carriers often hop as small polarons."}}, "run_times": {"this_property": ["r²SCAN+rVV10 single point with band energies, 6 runs (24 atoms, 36 k-points): from 5 s (bands at 7 k-points) to 57 s (bands at 279 k-points) on 16 vCPUs, summing to 1.8 min.", "BoltzTraP2, band interpolation and Boltzmann transport (24 atoms, 4 bands, 347 irreducible k-points): 7 s on 4 vCPUs (AMD EPYC).", "Together these used 29 vCPU-minutes."]}}